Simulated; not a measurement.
{"layers_of": "dmbd", "formula": "C6H10", "series": "Only the coverage changes.", "abbreviations": {"dmbd": "2,3-dimethylbutadiene, C6H10"}, "face": "Ru(10-11)", "about": "Part of a network of reactions for the thermal atomic layer deposition of Ru on itself. The slab was cut from the crystal at rev-vdW-DF2's lattice (a = 2.711, c = 4.276 Å), and is 6.5 Å thick, with its lowest 50% of atoms held. In rev-vdW-DF2 its surface energy is 10% above that of the lowest face that was tried, (0001). In rev-vdW-DF2's tests of this slab with Cl, CO and an adatom, a finer k-mesh than the energies' moved an energy of adsorption by up to 0.02 eV (1.0%), a wider cell (where the site was the same) by 0.008 eV (0.4%), and more held layers by 0.09 eV (4.8%), where the percentages are of those energies' mean size.", "method": "Plane-wave PAW DFT in our DFT code. rev-vdW-DF2 made the structures and vibrations, from starts that learned potentials proposed, and r²SCAN+rVV10, optB88-vdW and RPBE are single points on those structures. optB88-vdW is close kin to rev-vdW-DF2, so their agreement shows little. RPBE has no dispersion, so it binds large fragments too weakly, to the slab and to each other. A star marks what is adsorbed. Energies are electronic, with no zero-point energy unless they say so. PET-MAD ran with D3 dispersion. The slab is Ru56, with its lowest 28 atoms held, in a cell of 0.93 nm² by 25 Å, with a dipole correction. Its k-mesh is 2×2 shifted for structures and 3×3 for energies, which are extrapolated from a Gaussian smearing of 0.2 eV. Each energy had a search for lower electronic states. rev-vdW-DF2's also tested for a magnet, and the other methods have spin only where it found one. Each layer is the lowest that was found with every copy whole and touching the slab, and with no atom of the slab over about 1.8 Å from its site. It has to repeat with the cell, so an order that doesn't fit is missed. Copies may not come within bonding distance, of about 1.25 single bonds, except by metal, Si or B atoms, or as bare P. Nothing here tests a layer against breaking up, or against a compound of the film. The cell holds only a few copies, and some counts can't pack evenly in it. So where the binding jumps, and by how much, depends on the cell as well as on the ligand. ", "known_errors": ["Against 9 binding energies of H, O and small molecules on Ru, Rh and Ir, derived from measurements, the mean absolute error was 0.33 eV (29% of the mean size) in rev-vdW-DF2, 0.49 (43%) in r²SCAN+rVV10, 0.33 (29%) in optB88-vdW and 0.29 (25%) in RPBE. In rev-vdW-DF2, all of them were too strong. RPBE's error is mostly that of NH₃ and two alkanes, which it binds too weakly or not at all. In rev-vdW-DF2, 7 differences between them of over 0.2 eV (0.61 on average) were 25% off, and 100% had the right sign. So rev-vdW-DF2 missed our pass mark (0.2 eV and 25%, with differences under 50% off and 85% right in sign). Trends between faces are barely tested. No measured case had a halogen, a precursor or a large ligand, or was on Mo or a compound.", "Against the 7 densest layers seen in vacuum on Ru and Rh, the mean absolute error was 0.10 of a layer (17% of the mean size) in rev-vdW-DF2, 0.14 (23%) in r²SCAN+rVV10, 0.10 (17%) in optB88-vdW and 0.08 (14%) in RPBE. Ours end where one more molecule binds by under 30 kT, partly at assumed temperatures, and Cl's and Br's were 56% and 31% too dense in rev-vdW-DF2, though slow sticking may limit the measured ones. Against 2 measured falls of binding with coverage on Ru, the mean absolute error was 0.18 eV (41% of the mean size) in rev-vdW-DF2, 0.15 (34%) in r²SCAN+rVV10, 0.18 (40%) in optB88-vdW and 0.07 (16%) in RPBE. So rev-vdW-DF2 met our pass mark (20% in the layers, and 0.2 eV and 50% in the falls). No measured case was of a large ligand, or on Mo or a compound.", "For 42 random fragments and faces, a search twice as long from another seed differed by 0.010 eV a copy on average over 216 counts (4% of their mean change with coverage), and 0.24 at worst, where no atom of the slab had moved by over 0.8 Å. Where one had, it was 0.037 eV a copy on average over 69 counts (11% of their mean change with coverage), and 0.23 at worst.", "In 54 random cases with no spin in the narrower cells, VASP's r²SCAN+rVV10 gave the changes in a copy's mean energy with coverage within 0.011 eV of this program's on average (2.4% of their mean size), and 0.05 eV at worst."], "search": "At each count the learned potential PET-MAD began 48 to 112 relaxations, of ordered and random arrangements and of changes to the lowest. Another learned potential also ranked the lowest, with short anneals. DFT relaxed up to 5 of each count, and a lower one may exist.", "reaction": "dmbd(g) → dmbd*", "how_to_read": "A further copy's energy is the mean for those added since the row before. Structures have z from the clean slab's highest atom, and leave out H. Distances between copies leave out H.", "clean_face_in_rev-vdW-DF2": {"sides_Å": [[9.76, 0.0], [-4.88, 9.49]], "repeats_of_its_smallest_cell": 7, "work_function_eV": 5.2, "highest_atoms_Å": "Ru 1.23 8.14 -2.28; Ru 1.23 5.43 -2.28; Ru 6.10 6.79 -2.28; Ru 1.23 2.72 -2.28; Ru 6.10 4.07 -2.28; Ru 1.23 0.01 -2.28; Ru 6.10 1.36 -2.28; Ru 3.48 6.78 -1.94; Ru 3.48 4.07 -1.94; Ru -1.40 5.43 -1.94; Ru 3.48 1.36 -1.94; Ru -1.40 2.72 -1.94; Ru -1.40 8.14 -1.94; Ru 8.35 0.00 -1.94; Ru 0.13 6.78 -0.28; Ru 0.13 4.07 -0.28; Ru 5.01 5.43 -0.28; Ru 0.13 1.36 -0.29; Ru 5.01 2.72 -0.28; Ru 5.01 8.14 -0.29; Ru 5.01 0.01 -0.28; Ru 2.35 8.14 0.00; Ru 2.35 5.43 0.00; Ru -2.53 6.78 0.00; Ru 2.35 2.72 0.00; Ru 7.22 4.07 0.00; Ru 2.35 0.01 0.00; Ru 7.22 1.36 0.00"}, "layers": [{"copies": 1, "per_nm²": 1.1, "each_further_copy_eV": {"rev-vdW-DF2": -2.74, "r²SCAN+rVV10": -3.13, "optB88-vdW": -2.61, "RPBE": -1.04, "range": "2.09 eV, 88% of their mean size (0.52 eV without RPBE)", "signs": "agree"}, "in_rev-vdW-DF2": {"copies_by_their_bonds": {"C to 1 Ru (×2); C to 2 Ru (×2)": 1}, "bonds_to_the_slab_Å": {"C–Ru": "2.19 to 2.39"}, "mean_bader_charge_e": -0.43, "work_function_eV": 4.22, "largest_move_of_a_slab_atom_Å": 0.13, "structure_Å": "C 3.77 5.26 1.78; C 2.61 6.04 2.20; C 1.64 5.34 3.13; C 2.62 7.51 2.21; C 3.77 8.30 1.79; C 1.63 8.21 3.13"}}, {"copies": 2, "per_nm²": 2.2, "each_further_copy_eV": {"rev-vdW-DF2": -2.41, "r²SCAN+rVV10": -2.78, "optB88-vdW": -2.27, "RPBE": -0.34, "range": "2.44 eV, 125% of their mean size (0.51 eV without RPBE)", "signs": "agree"}, "mean_of_all_copies_eV": {"rev-vdW-DF2": -2.58, "r²SCAN+rVV10": -2.96, "optB88-vdW": -2.44, "RPBE": -0.69}, "in_rev-vdW-DF2": {"copies_by_their_bonds": {"C to 1 Ru (×2); C to 2 Ru (×2); H to 1 Ru (×2)": 2}, "bonds_to_the_slab_Å": {"C–Ru": "2.15 to 2.34", "H–Ru": "1.98 to 1.99"}, "to_the_nearest_other_copy_Å": "3.55", "mean_bader_charge_e": -0.51, "work_function_eV": 3.67, "largest_move_of_a_slab_atom_Å": 0.15, "structure_Å": "C 3.86 5.24 1.73; C 2.74 6.02 2.23; C 1.88 5.31 3.25; C 2.74 7.50 2.24; C 3.84 8.30 1.73; C 1.92 8.20 3.31; C -1.05 6.62 1.73; C -2.14 7.42 2.24; C -2.96 6.73 3.32; C -2.14 8.90 2.23; C -1.01 9.68 1.73; C -2.99 9.62 3.25"}}, {"copies": 3, "per_nm²": 3.2, "each_further_copy_eV": {"rev-vdW-DF2": -0.85, "r²SCAN+rVV10": -1.17, "optB88-vdW": -0.66, "RPBE": 1.74, "range": "2.91 eV, 263% of their mean size (0.51 eV without RPBE)", "signs": "differ, but only by RPBE's"}, "mean_of_all_copies_eV": {"rev-vdW-DF2": -2.0, "r²SCAN+rVV10": -2.36, "optB88-vdW": -1.84, "RPBE": 0.12}, "in_rev-vdW-DF2": {"copies_by_their_bonds": {"C to 1 Ru (×2); C to 2 Ru (×2); H to 1 Ru (×2)": 2, "C to 1 Ru (×2); C to 2 Ru (×2)": 1}, "bonds_to_the_slab_Å": {"C–Ru": "2.11 to 2.40", "H–Ru": "1.87 to 1.98"}, "to_the_nearest_other_copy_Å": "3.00 to 3.14", "mean_bader_charge_e": -0.6, "work_function_eV": 3.42, "largest_move_of_a_slab_atom_Å": 0.26, "structure_Å": "C 3.79 10.42 1.60; C 3.43 9.05 2.07; C 4.44 8.47 3.02; C 2.03 8.89 2.30; C 1.22 9.97 1.67; C 1.49 8.46 3.64; C 3.79 2.41 1.72; C 2.66 3.15 2.22; C 1.84 2.42 3.26; C 2.69 4.61 2.22; C 3.82 5.39 1.75; C 1.84 5.30 3.27; C -0.93 4.07 1.66; C -2.07 4.78 2.20; C -2.84 4.02 3.27; C -2.07 6.24 2.29; C -1.03 7.05 1.69; C -2.67 6.83 3.55"}}, {"copies": 4, "per_nm²": 4.3, "each_further_copy_eV": {"rev-vdW-DF2": 2.53, "r²SCAN+rVV10": 2.36, "optB88-vdW": 2.34, "RPBE": 4.51, "range": "2.17 eV, 74% of their mean size (0.19 eV without RPBE)", "signs": "agree"}, "mean_of_all_copies_eV": {"rev-vdW-DF2": -0.87, "r²SCAN+rVV10": -1.18, "optB88-vdW": -0.8, "RPBE": 1.22}, "in_rev-vdW-DF2": {"copies_by_their_bonds": {"C to 1 Ru; C to 2 Ru; H to 1 Ru": 1, "C to 1 Ru (×2); H to 1 Ru (×2)": 1, "C to 2 Ru; C to 3 Ru; H to 1 Ru (×3)": 1, "C to 1 Ru (×2); C to 2 Ru; C to 3 Ru": 1}, "bonds_to_the_slab_Å": {"C–Ru": "2.13 to 2.54", "H–Ru": "1.77 to 1.94"}, "to_the_nearest_other_copy_Å": "2.93 to 3.10", "mean_bader_charge_e": -0.48, "work_function_eV": 3.13, "largest_move_of_a_slab_atom_Å": 0.22, "structure_Å": "C 3.97 -0.23 1.73; C 3.86 0.63 2.92; C 3.41 -0.07 4.18; C 4.35 1.90 2.93; C 5.25 2.40 1.88; C 4.16 2.79 4.15; C 7.74 3.98 2.23; C 7.27 4.65 3.37; C 7.45 4.02 4.73; C 6.77 5.97 3.35; C 6.91 6.80 2.21; C 6.28 6.57 4.64; C 7.41 -0.14 1.87; C 8.21 0.51 2.92; C 7.48 0.72 4.22; C 9.54 0.77 2.76; C 10.23 0.26 1.55; C 10.36 1.43 3.85; C 1.23 3.89 1.74; C 1.56 5.20 2.34; C 0.53 5.93 3.16; C 2.88 5.70 2.41; C 3.89 4.99 1.70; C 3.25 6.75 3.40"}}], "denser_layers": "The search stopped once further copies bound over 3.5 eV more weakly than a lone one on PET-MAD. Beyond 3 in the cell further copies are unbound against dmbd(g) in every method, so those rows are forced packings. A real layer may saturate well before that.", "whether_the_methods_agree_on_further_copies": {"margin_eV": 0.05, "on_each_member's_sign": {"agree": 3, "disagree": 1}, "on_each_pair's_order": {"agree": 6, "disagree": 0}}, "run_times": ["a search for a fragment's layers with the learned potential PET-MAD (136 atoms): 1,813 s on 16 vCPUs (AMD EPYC).", "anneals by molecular dynamics, and relaxations with a learned potential, and not DFT, 4 runs (72 to 120 atoms): 110 to 132 s each on one shared H100.", "relaxations with a learned potential, and not DFT, 4 runs (72 to 120 atoms): 1 to 4 s each on one shared H100.", "rev-vdW-DF2 relaxation of a slab in our DFT code, 18 runs (56 to 120 atoms): 27 to 643 s each on 16 vCPUs (AMD EPYC, Intel Xeon).", "rev-vdW-DF2 single point on a slab in our DFT code, with a search for lower electronic states, 6 runs (56 to 120 atoms): 19 to 822 s each on 16 vCPUs (AMD EPYC, Intel Xeon).", "r²SCAN+rVV10 single point on a slab in our DFT code, with a search for lower electronic states, 5 runs (56 to 120 atoms): 107 to 372 s each on 16 vCPUs (AMD EPYC, Intel Xeon).", "optB88-vdW single point on a slab in our DFT code, with a search for lower electronic states, 5 runs (56 to 120 atoms): 68 to 162 s each on 16 vCPUs (Intel Xeon).", "RPBE single point on a slab in our DFT code, with a search for lower electronic states, 5 runs (56 to 120 atoms): 29 to 125 s each on 16 vCPUs (AMD EPYC, Intel Xeon)."]}